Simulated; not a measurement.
{"film": "amorphous In–Zn oxide (In:Zn = 1:1)", "defect": "an oxygen vacancy", "method": "Plane-wave PAW DFT in VASP 6.6.1, with the potentials In_d, Ga_d_GW, Zn, O and H, at 450 eV, in a periodic amorphous cell of about 72 metal atoms, made self-consistent at the one k-point (¼, ¼, ¼). Each run begins with a rough one in PBEsol, which in a charged cell gives a BRMIX warning, as it starts from neutral atoms. Every run is a single point at a structure that r²SCAN relaxed in our DFT code, in a cell that a learned potential had quenched. A defect's structure is a minimum from a search about one site. It needn't be the lowest there, nor its charge the stable one. The cell has one defect for about 100 O, and a uniform background cancels any charge. Its O are matched to the perfect film's by the least movement, which also names any vacant site, and a distance from the defect is from the nearest of that site and its H. r²SCAN and LAK are meta-GGAs, and HSE06 is a screened hybrid. A shift is a core electron's binding energy, as XPS sees it, less its element's mean in the perfect cell. An initial-state shift has no hole, and is that of the depth of r²SCAN's 1s level, for the metals too. A shift with the hole comes from the cost in total energy of taking an electron from one atom's O 1s, In 3d, Ga 2p or Zn 2p shell and out of the cell, while the valence electrons relax, without spin, and the atoms and the other core electrons are held. That cost less the 1s level's depth is set against its mean over eight O, or two atoms of that metal, drawn at random from the perfect cell, and the difference is added to the initial-state shift. A defect's cell is aligned with the perfect one on the levels of the half of the atoms that lie furthest from the defect. The atoms described are any hydroxyl's O, the nearest metal to any H on metal and, where electrons are trapped, the nearby metal or pair of metals whose spheres gain most s electrons in r²SCAN. Beside an H, those must also match the metals that hold the electrons in our DFT code. If that leaves no O or no metal, the most changed one is added, which is that within 4 Å whose 1s level the defect moves most, up or down. In, Ga and Zn count as bonded to O within 2.65, 2.35 and 2.5 Å, and to H within 2.45, 2.2 and 2.25, and H to O within 1.3.", "film's_making": "The film is modelled by 7 cubic, periodic and stoichiometric cells of 162 atoms, with no surface and no hydrogen of their own. A learned potential cooled each from a melt, at 10 K/ps from 1,900 to 700 K, at no pressure. 5 more of this film's cells were dropped for beginning to crystallise. r²SCAN relaxed the cells to zero pressure, though a cube keeps a shear stress of about 1 GPa, and aged them: it put a vacancy (neutral, and +2) or a proton at each O, or a hydride beside each metal atom, relaxed, undid that and relaxed again, and kept any form that was over 0.04 eV lower with no O–O or metal–metal bond. A wider search can still find lower ones. A sputtered or ALD film isn't made so, and its structure may differ.", "known_errors": "An initial-state shift can have the wrong sign beside a defect: in our first 450 or so defects, r²SCAN's hole added 0.4 to 1.0 eV at a hydroxyl, and took 0.3 to 1.0 eV from a metal with trapped electrons, 0.2 ± 0.1 from a hydride's metal and 0.1 ± 0.2 from an O beside a vacancy. Beside a charged defect that was alone, with no free carriers, the shifts would be roughly 0.2 eV higher for each positive charge and lower for each negative one, which can be 100% of them, and that isn't added. The few drawn atoms leave the zero of the shifts with a hole unsure by about 0.04 eV, or 8% of a shift of 0.5 eV. In five defects' cells, a cutoff of 600 eV or four k-points moved r²SCAN's shifts by at most 0.01 eV, or 2% of their mean size. Between gases, such shifts were within about 5% of those of PySCF with all electrons, though each metal had only two or three gases. No larger cell was tried, and no second code has repeated a film.", "lab_check": "Against hydroxyls' measured O 1s shifts in eight crystalline hydroxides and oxyhydroxides, r²SCAN's were 14% (0.16 eV) off on average, mostly too small, which passes our bar of 25%. LAK's and HSE06's were 12% off. In amorphous InGaZnO₄, ZnGa₂O₄ and ZnAl₂O₄, seven separations of O 1s from a metal's line, less the same in that metal's own oxide, were 92% (0.23 eV) off in r²SCAN, which misses that bar, though the sources themselves scatter by 0.1 to 0.3 eV. The shifts of metal–metal bonds in GaSe and InSe had the right sign and were 33% too small, but are too few for a test. No shift at a vacancy or a hydride was checked.", "series": "XPS shifts: oxygen vacancies in amorphous In–Zn oxide (In:Zn = 1:1)", "cell": {"name": "cell 4, site 139", "atoms_with_no_defect": "In36 Zn36 O90", "side_Å": 12.76, "film's_density_g/cm³": 6.32}, "charge": "+2", "metals_about_the_vacant_site_in_the_perfect_film": "InZn3", "atoms_within_4_Å_of_the_defect_or_described_below,_by_their_numbers_in_this_cell,_xyz_in_Å": "the vacant site: 0.00 0.00 0.00; O 120: 0.33 0.65 1.54; Zn 50: -1.64 0.49 1.06; Zn 46: 1.29 1.72 0.23; Zn 48: 0.10 -0.97 -2.27; In 11: 0.73 -1.35 2.06; O 135: -0.96 -2.32 1.16; O 158: -2.90 -0.23 -0.15; O 89: -1.17 2.05 -2.09; O 118: 1.27 -2.33 -1.97; O 124: -1.72 2.43 1.45; O 139: 1.42 0.34 -3.05; O 131: 3.12 1.26 0.33; Zn 47: -2.57 -2.19 0.17; O 151: 1.73 -2.79 0.91; O 79: -1.71 -0.98 -2.82; O 117: 0.74 3.39 -0.32; Zn 37: -0.15 2.24 2.73; In 25: -2.90 0.82 -1.98; O 98: -2.62 0.02 2.73; In 24: -1.45 3.49 -0.42; Zn 60: 0.22 1.80 -3.42; Zn 40: 3.16 0.65 -2.33", "atoms": [{"line": "O 1s of atom 120", "is": "the most changed O within 4 Å", "neighbours_(and_how_many_O_each_metal_has)": "Zn at 1.94 Å (3 O), Zn at 2.03 Å (4 O), Zn at 2.04 Å (4 O), In at 2.10 Å (5 O)", "from_the_defect_Å": 1.7, "in_the_perfect_film": "Zn at 1.91 Å (4 O), Zn at 2.02 Å (5 O), Zn at 2.06 Å (4 O), In at 2.23 Å (6 O)", "moved_from_there_Å": 1.23, "initial-state_shift_in_r²SCAN_eV": 1.2, "of_which_the_change_from_the_perfect_film_eV": 0.97, "shift_with_the_hole_eV": {"r²SCAN": 1.23, "LAK": 1.25, "HSE06": 1.3}}, {"line": "Zn 2p of atom 46", "is": "the most changed metal within 4 Å", "neighbours": "O at 1.85, 1.89 and 1.94 Å; nearest metal Zn at 2.93 Å", "from_the_defect_Å": 2.16, "in_the_perfect_film": "O at 1.91, 1.95, 1.97 and 2.06 Å; nearest metal Zn at 2.89 Å", "moved_from_there_Å": 0.2, "initial-state_shift_in_r²SCAN_eV": 1.11, "of_which_the_change_from_the_perfect_film_eV": 1.1, "shift_with_the_hole_eV": {"r²SCAN": 0.91, "LAK": 0.91, "HSE06": 1.0}}], "other_atoms_within_4_Å": {"columns": "the atom (and its neighbours), its distance from the defect in Å, its initial-state shift in r²SCAN, and the change in that from the perfect film, in eV", "rows": ["Zn 50 (4 O) 2.01 0.35 0.09", "Zn 48 (3 O, was 4 O) 2.47 0.98 1.08", "In 11 (5 O, was 6 O) 2.57 0.14 -0.11", "O 135 (InZn3) 2.77 0.12 0.28", "O 158 (In2Zn2, was In2Zn3) 2.92 0.18 0.08", "O 89 (In3Zn) 3.15 0.37 -0.12", "O 118 (InZn2) 3.31 -0.62 0.37", "O 124 (In2Zn2) 3.31 -0.01 -0.16", "O 139 (InZn3) 3.38 0.52 0.33", "O 131 (In2Zn2, was In2Zn3) 3.38 0.43 0.45", "Zn 47 (4 O) 3.38 0.16 -0.05", "O 151 (In2Zn2) 3.41 -0.34 0.14", "O 79 (In3Zn) 3.45 0.77 0.32", "O 117 (InZn2) 3.48 0.18 0.27", "Zn 37 (4 O) 3.53 0.62 0.49", "In 25 (6 O) 3.61 -0.01 -0.13", "O 98 (In2Zn2) 3.78 -0.12 -0.07", "In 24 (6 O) 3.80 -0.04 -0.08", "Zn 60 (4 O) 3.87 0.15 0.09", "Zn 40 (4 O) 3.98 0.32 0.41"]}, "initial-state_shifts_in_r²SCAN_of_the_cell's_89_O": {"mean_change_from_the_perfect_film_of_the_12_within_4_Å_eV": 0.24, "greatest_eV": {"here": 1.2, "at_the_same_sites_in_the_perfect_film": 0.67}, "number_over_+0.8_eV": {"here": 1, "at_the_same_sites_in_the_perfect_film": 0}}, "rough_addition_to_the_shifts_beside_the_defect_if_it_were_alone,_with_no_background_or_free_carriers,_as_a_point_charge_in_the_film's_calculated_static_permittivity_eV": 0.36, "mean_seconds_for_one_hole_on_16_vCPUs,_with_the_last_two_starting_from_r²SCAN's_orbitals": {"the start in PBEsol": 254, "r²SCAN": 511, "LAK": 574, "HSE06": 2237}, "run_times": ["r²SCAN ground state, with core levels and field gradients, in VASP, 2 runs (161 to 162 atoms): 439 to 483 s each on 16 vCPUs (Intel Xeon).", "single points with a core hole in r²SCAN, then LAK, then HSE06, in VASP, 2 runs (161 atoms): 3,065 to 4,089 s each on 16 vCPUs (AMD EPYC, Intel Xeon).", "LAK ground state, with core levels and field gradients, in VASP (161 atoms): 744 s on 16 vCPUs (AMD EPYC).", "HSE06 ground state, with core levels and field gradients, in VASP (161 atoms): 3,003 s on 16 vCPUs (AMD EPYC)."]}